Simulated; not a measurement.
{"formula": "Al2Ti7O15", "space_group": "C2/m", "property": "magnetic ground state among collinear orders", "method": {"name": "r²SCAN", "program": "dft", "known_error": "On oxides and halides that come out as metals without a U in our tests, it told rightly whether a magnet has a net moment or is an antiferromagnet in 25 of 44, and gave moments to 32 of 38 that have no magnetic order."}, "notes": ["The moments are spins alone, and a site's is that within a sphere whose radius is about 0.4 of its atom's shortest bond.", "A label such as Ti1 counts that element's sites, in the structure's order.", "The polarisation is averaged over about 0.1 eV.", "Without a U, r²SCAN can turn an insulating oxide or halide with moments into a metal.", "r²SCAN can give a metal moments that are too large, or that the real one lacks, and can choose the wrong order."], "caution": "Some of these results are doubtful; see the notes after them.", "values": {"magnetic_order": "ferromagnetic", "kind_of_order_is_decided_in_this_method": false, "net_moment_μB_per_formula_unit": 3.23, "magnetisation_T": 0.15, "site_moments_μB": {"Ti1": 0.34, "Ti2": 0.39, "Ti3": 0.4, "Ti4": 0.14}, "spin_polarisation_at_fermi_level_percent": 89, "list_of_orders": [{"order": "parallel spins", "energy_meV_per_magnetic_atom": 0}, {"order": "spins opposed in none of the Ti2–Ti2 pairs at 2.97 Å, all at 3.23 Å, all of the Ti3–Ti3 pairs at 3.24 Å, none of the Ti2–Ti3 pairs at 3.50 Å and none of the Ti1–Ti3 pairs at 3.50 Å", "energy_meV_per_magnetic_atom": 2.2}, {"order": "spins opposed in none of the Ti2–Ti2 pairs at 2.97 Å, none at 3.23 Å, all of the Ti3–Ti3 pairs at 3.24 Å, none of the Ti2–Ti3 pairs at 3.50 Å and none of the Ti1–Ti3 pairs at 3.50 Å", "energy_meV_per_magnetic_atom": 3.6}, {"order": "spins opposed in all of the Ti2–Ti2 pairs at 2.97 Å, half at 3.23 Å, half of the Ti3–Ti3 pairs at 3.24 Å, half of the Ti2–Ti3 pairs at 3.50 Å and all of the Ti4–Ti4 pairs at 4.14 Å (0.2 μB on only 6/7 of the Ti)", "energy_meV_per_magnetic_atom": 68}]}, "structure": {"cell": {"a": 18.059, "b": 2.968, "c": 9.442, "beta": 98.53}, "sites": [["Al", "4i", 0.1582, 0, 0.7232], ["Ti", "2a", 0, 0, 0], ["Ti", "4i", 0.1886, 0, 0.3845], ["Ti", "4i", 0.3224, 0, 0.9532], ["Ti", "4i", 0.4907, 0, 0.649], ["O", "2c", 0, 0, 0.5], ["O", "4i", 0.0082, 0, 0.2127], ["O", "4i", 0.1877, 0, 0.1859], ["O", "4i", 0.2001, 0, 0.9078], ["O", "4i", 0.2265, 0, 0.6026], ["O", "4i", 0.3817, 0, 0.6062], ["O", "4i", 0.3925, 0, 0.3048], ["O", "4i", 0.4254, 0, 0.9919]], "relaxed_in": "r²SCAN", "starting_structure": "a measured one from the Crystallography Open Database"}, "ground_state": {"method": "r²SCAN", "program": "dft", "energy_above_hull_meV_per_atom": 5}, "notes_on_the_results": {"notes": ["By their coarse meshes of k-points, the list's energies can be several meV off.", "In r²SCAN+U the crystal comes out ferrimagnetic instead.", "The magnetic order is undecided, since the lowest states are too close to rank with confidence. One of them has opposed spins and no net moment, and the values are for another.", "This is the lowest state found from 39 collinear starts. The list's distances and energies, per magnetic atom, are from rougher runs with fewer k-points, on the structure relaxed from parallel spins. With the full k-points, and relaxed only where that promised a gain, the best other state lies 1.5 meV per magnetic atom higher. The list leaves out further states, from +4.6 up. The atoms that count as magnetic here are 5/7 of the Ti."]}}